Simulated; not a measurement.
{"formula": "SnS", "space_group": "Cmcm", "property": "point defect", "of": {"defect": "Er on Sn's site"}, "method": {"name": "HSE06 supercell at one k-point, with the atoms held where r²SCAN+rVV10 left them after a search in PBEsol, and corrected for its size, with the 4f electrons of Er held in the core, as many as Er³⁺ has", "program": "VASP 6.6.1, with our DFT code for the band gap and the permittivities, and pydefect 0.10.1 for the correction", "known_error": "This sort of defect wasn't checked systematically, but donors' levels deeper than 0.1 eV were 0.3 eV from measured ones on average, and anion vacancies' 0.5 eV; any level at which the 4f shell of Er gains or loses an electron is missing, and so is any charge that needs one."}, "notes": ["Charges from +1 to −1 were calculated, in a supercell of 48 atoms whose images lie 11.6 Å apart. There, at one mean-value k-point, away from Γ, VASP relaxed eight defect structures with PBEsol, and then, with r²SCAN+rVV10, the best at each charge that the defect held. A relaxation stops, often at its first step in the second functional, once it is predicted to gain under 4 meV more in the first or 8 meV in the second, and that gain is counted. One that runs out of steps may have up to 50 meV left. The size correction (after Kumagai and Oba) uses a static permittivity taken as 20 to over 200 by axis. In our DFT code's perturbation theory with r²SCAN a polar vibration is imaginary, at 97i cm⁻¹, so the crystal has no static permittivity of its own, and that vibration is taken as real and very soft.", "Only the nearest neighbours are listed, so longer bonds may be left out.", "A shallow level's depth isn't the hybrid's own, since the model takes its mass and permittivity from the study in r²SCAN.", "The remaining notes are on the crystal's structure and ground state.", "A real form can lie above another if it is made at high pressure or temperature. DFT can also misrank two forms, as r²SCAN puts rutile above anatase, and hcp Co above bcc."], "caution": "Some of these results are doubtful; see the notes after them.", "values": {"host_band_gap_eV": 0.57, "stable_charges": [1, 0], "transition_levels": [{"charges": "+1/0", "above_valence_band_eV": 0.57, "below_conduction_band_eV": 0.0, "kind": "shallow donor"}]}, "structure": {"cell": {"a": 4.062, "b": 11.565, "c": 4.063}, "sites": [["Sn", "4c", 0, 0.1251, 0.25], ["S", "4c", 0, 0.3476, 0.25]], "relaxed_in": "r²SCAN+rVV10", "starting_structure": "a measured one from the Crystallography Open Database"}, "ground_state": {"method": "r²SCAN+rVV10", "program": "our DFT code", "energy_above_hull_meV_per_atom": 23, "magnetic_order": "none"}, "notes_on_the_results": {"notes": ["By its imaginary polar vibration the perfect crystal would distort at 0 K, and these numbers are for the undistorted form.", "VASP then ran HSE06 on two of the defect's structures and on the perfect cell, with the atoms held. Those are the states that were stable in r²SCAN or might become so, and the hybrid hasn't tested any other charge. The valence-band top is the perfect cell's highest level, moved by r²SCAN's step from its k-point to the true top, and the gap of 0.6 eV is HSE06's by our DFT code. These values leave out spin–orbit coupling, which narrows the ground state's gap by 0.02 eV.", "As the Fermi level rises through the gap, the defect's charge goes from +1 to 0. (+1/0) is shallow: no deeper state of its electron was found, and a hydrogen-like model with a calculated band mass of 0.22 free-electron masses binds it by under 0.01 eV. No negative state was found to be stable in the gap.", "Counting from the valence-band top, the study from r²SCAN+rVV10's energies, in the same gap, has (+1/0) shallow, under 0.01 eV from the conduction-band bottom by a hydrogen-like model.", "At a charge of +1, it has 5 S at 2.59 to 2.76 Å, where Sn had 5 S at 2.57 to 2.89 Å, and lies 0.4 Å off the site.", "In HSE06 some of the charge is in a band at a charge of 0, so that state is left out.", "The 4f electrons of Er are held in the core, so any band edge, level or trapping that they would bring is left out. At a charge of −1 the extra electrons spread widely from each of the search's usual starting structures that settled in PBEsol, whose conduction band lies too low. So four distorted starting structures were relaxed again at a k-point where that band lies 0.50 eV higher. None gave a settled structure with those electrons localised in the gap. A DX centre isn't ruled out.", "These further numbers aren't settled. A state at a charge of 0 isn't counted, since some of the charge is in a band. If it is counted, then by HSE06's own states, at +1 and 0, (+1/0) lies 0.57 eV inside the conduction band. The energy of so spread an electron depends on the cell. At its one k-point, the perfect crystal's lowest empty level lies 0.74 eV above the conduction-band bottom, and the electron gains up to 0.11 eV by exchange with itself.", "The remaining notes are on the crystal's structure and ground state.", "The crystal lies 23 meV per atom above another structure of this formula, a measured one (COD 8104281) in space group Pnma.", "In r²SCAN+rVV10, a gap as narrow as this crystal's is often half the real one, or less."]}, "run_times": {"this_property": ["Our DFT code, r²SCAN single point, 2 runs (4 atoms): 4 s (120 k-points) and 5 s (400 k-points) on 4 vCPUs.", "Our DFT code, r²SCAN single point with band energies, 5 runs (4 atoms): from 3 s (240 k-points, bands at 10 k-points) to 15 s (240 k-points, bands at 239 k-points) on 4 vCPUs, summing to 32 s.", "Our DFT code, HSE06 single point with band energies (4 atoms, 300 k-points, bands at 5 k-points): 73 s on 16 vCPUs (AMD EPYC).", "Our DFT code, r²SCAN DFPT Γ-point phonons, permittivity and Born charges with their ground state (4 atoms, 240 k-points, 750-point k-mesh for the density and further k-points of its own for the field's response): 39 s on 16 vCPUs (AMD EPYC).", "pydefect, finite-size charge corrections, 8 runs: 2 to 3 s each on 4 vCPUs, summing to 21 s.", "Its runs, timed or not, include those on the perfect crystal, and the semilocal search for the defect's structures."]}}